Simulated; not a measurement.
{"subject": "A step of wet etching: the Si–Si bond of SiF₃–Si(SiH₃)₂GeH₃, attacked in water by HO₂⁻, as an oxidant, with 3 further water molecules", "context": "The cluster is a free molecule that stands for one site of SiGe, with no lattice to hold it. The etchant is met in the SC-1 clean. Clusters and etchants are crossed systematically, so this needn't be a workable etch, and one step's rate isn't a film's etch rate.", "cluster_smiles": "F[Si:1](F)(F)[Si:2]([SiH3])([SiH3])[GeH3]", "etchant_smiles": "[O-:3][OH:4]", "numbered_atoms": "1 is the centre, 2 leaves it, and 3 or an atom like it attacks, and parts from 4. Protons on N, O, S and halogens are free to move, so the names are of the starting forms.", "total_charge": -1, "method": {"search": "A learned potential (OrbMol-v2), with a correction for the solvent that we fitted to DFT, searched at random for the complexes, intermediates and saddles, with protons passing directly or by way of the other molecules. It kept only paths on which the named etchant breaks the named bond, though a water may bind the centre too, and which leave the cluster's other bonds whole. So an attack by another of the molecules, on another bond or on a capping group may be faster. Most of that search ran on a quicker network that we taught to copy the potential, which then refined the lowest. All structures are closed shells, so no path by way of radicals, or of the solid's own electrons and holes, was searched.", "structures_and_vibrations": "B3LYP-D4 in PySCF, in a C-PCM continuum of water with SMD's radii (but at least 2 Å for metals), then converged the lowest candidates, followed each saddle downhill to both its ends by relaxations in short steps, and gave the vibrations, by differences of its forces. Its basis is def2-SVP on H to F, and def2-TZVP on heavier atoms without the main groups' f functions, with diffuse functions on N, chalcogens and halogens. Every structure, vibration and energy here is from DFT or beyond. ", "energies": "Final energies are single points by PySCF, in the def2-TZVPD basis with density fitting, in SMD's continuum of water at 25 °C, with SMD18's radii for Br and I and at least 2 Å for each metal. Elements past Kr have def2's scalar-relativistic core potentials, and there is no other relativity, no spin–orbit coupling and no counterpoise correction. The second continuum is C-PCM, with 1.2 times the van der Waals radii (1.32 Å for H, and at least 2.4 Å for metals) and no surface tensions. The values in a vacuum are on the same structures. There most ions with two or more negative charges don't bind their last electrons, which only the basis holds in. CCSD(T) is a composite estimate of its basis limit in a vacuum, with ωB97M-V's solvation energy added: Hartree–Fock in quadruple zeta, MP2's correlation extrapolated from triple and quadruple zeta (both by PySCF), and Psi4's DLPNO-CCSD(T) less its local MP2 in triple zeta, with its normal cut-offs, but for a tight one on pairs and looser ones on triples. The bases are jun-cc-pV(n+d)Z for H, B to F and Al to Cl, cc-pwCVnZ for the d block, and aug-cc-pwCVnZ less its highest diffuse shell for the heavier p block, with core potentials from Cu on. The d block's outer cores and the heavier p block's d shells are correlated, and other cores are frozen. On 14 small reactions of ours, the local approximation was 0.014 eV (0.6% of their mean size) from canonical CCSD(T) on average, and at most 0.04 eV (3%), and bound every complex a little too weakly.", "charges_and_bond_orders": "Charges, Wiberg's bond orders (both in intrinsic atomic orbitals) and frontier levels are ωB97M-V's in SMD. Atoms are numbered by their lines in that point's own structure, and angles are in degrees.", "free_energies": "A free energy adds to each method's energy the zero-point and thermal terms of a rigid rotor and harmonic oscillator, with Grimme's free-rotor entropy for soft modes, at 1 mol/L. Each state is the lowest arrangement that was found for it, with no symmetry number or entropy of conformers, so values are for one bond. Changes of conformer and of hydrogen bonds, the moves of protons away from an intermediate's centre or within the reactants' and products' complexes, and a metal's uptake of water are all taken to be fast.", "barriers_and_rates": "The barrier is the largest rise in free energy along the path, from the separate reactants, their complex, or any intermediate that is reached before that rise's top. B3LYP-D4, with estimated thermal terms, judges which minima off the path are so reached. But where such a minimum seemed deep enough to raise the barrier, and its way in lay within about 30 kJ/mol of that top, ωB97M-V at 25 °C settles it for all methods. Every method's barrier is along the path that is lowest by ωB97M-V, which needn't be its own lowest. Rates are Eyring's, with no tunnelling or recrossing. The continuum is that of pure water at 25 °C at every temperature, which is a rough stand-in for a hot or concentrated bath, and its own entropy is counted in the energy. Bringing molecules together costs a gas's entropy here, so a barrier from the separate reactants probably grows too fast with temperature, by roughly 15 kJ/mol in 100 K, and these rates give no reliable activation energy."}, "known_errors": "These calculations missed their check against measurements, in every method. On 31 measured rates of molecules in water, ωB97M-V's barriers are 13 kJ/mol (17%) off on average, which is over a hundredfold in rate. It orders 49 of 53 clearly different pairs of molecules' rates rightly, but its differences are about as far off as the measured ones are large. Against 19 etch rates of Si, Ge and their compounds, each taken as one site's barrier, it's 27 kJ/mol (30%) off, and orders only 16 of 21 clear pairs rightly, so it doesn't predict selectivities. Its 22 activation energies are 30 kJ/mol (51%) too low on average. No molecule tested an oxidation, fluoride's attack on Si, or any bond of Si or Ge but Si–O, and nothing tested HfO₂, ZrO₂, a low-k film or any III–V compound but AlN. For Si–Si and Si–H bonds, ωB97M-V's barriers are 4 kJ/mol (5%) off on average against five etch rates of silicon, in baths with no oxidant. In our oxidations by peroxides, ωB97M-V is on average 14 kJ/mol (about 12% of the barrier) above CCSD(T) at 100 highest saddles whose O–O is over 1.7 Å, by up to 49, but on average level with it at 292 shorter ones. So a barrier with a long O–O is probably too high, and its choice between two mechanisms with unlike O–O lengths is unreliable. The products' complex is the lowest oxidised form that was found, which may lie further steps beyond the last saddle. In our own tests, three new searches in place of the one, with an earlier and less thorough way of following them up, moved 102 barriers by 4 kJ/mol (6%) on average, 13 of them by over 10, and by at most 26. Converging and vibrating the structures again in a triple-zeta basis on every atom moved 21 smaller cases' barriers by 1.2 kJ/mol (1.4%) on average, and by at most 4. The forces leave out the grid's response. Adding it, on a finer grid, moved 34 structures' free energies by 0.3 kJ/mol on average (0.4% of a typical barrier), and by at most 3.", "separate_reactants": {"about": "The zero of every level is the cluster alone at 1 mol/L, and the etchant together with its waters at 1 mol/L, each in the continuum. The etchant's waters are arranged as in a further search, for forms with fewer hydrogen bonds, whose softer vibrations lower the free energy. ", "cluster": {"centre": "Si2", "centre's_charge": 1.72, "centre's_neighbours": [{"atoms": "Si2–Si5", "group": "Si(Ge)(Si)(Si), which leaves", "length_ang": 2.313, "bond_order": 0.93, "charge": -0.25}, {"atoms": "Si2–F1", "group": "F", "length_ang": 1.606, "bond_order": 0.65, "charge": -0.57, "hydrogen_bonds_accepted": 0, "angle_from_the_leaving_atom": 114}, {"atoms": "Si2–F3", "group": "F", "length_ang": 1.606, "bond_order": 0.65, "charge": -0.57, "hydrogen_bonds_accepted": 0, "angle_from_the_leaving_atom": 115}, {"atoms": "Si2–F4", "group": "F", "length_ang": 1.606, "bond_order": 0.65, "charge": -0.57, "hydrogen_bonds_accepted": 0, "angle_from_the_leaving_atom": 114}], "highest_filled_eV": -9.889, "lowest_empty_eV": 0.797, "imaginary_modes_counted_as_real_per_cm": ["20i"]}, "etchant_with_its_waters": {"molecules": "HO₂⁻ + 3 H₂O", "highest_filled_eV": -8.871, "imaginary_modes_counted_as_real_per_cm": ["54i"]}}, "mechanism": "oxidation in several steps", "lowest_path_found": [{"point": "the reactants' complex", "molecules": "GeSi₄H₉F₃ + HO₂⁻ + 3 H₂O", "free_energy_at_25_C_kJ_per_mol": {"ωB97M-V": 27.6, "PBE0-D3(BJ)": 34.7, "r²SCAN-D4": 28.9, "LC-ωPBE-D3(BJ)": 34.1, "ωB97M-V in C-PCM": 31.7}, "energy_without_thermal_terms_by_ωB97M-V_kJ_per_mol": -36.1, "centre": "Si2", "centre's_charge": 1.68, "centre's_neighbours": [{"atoms": "Si2–Si5", "group": "Si(Ge)(Si)(Si), which leaves", "length_ang": 2.322, "bond_order": 0.92, "charge": -0.22}, {"atoms": "Si2–F1", "group": "F", "length_ang": 1.606, "bond_order": 0.64, "charge": -0.57, "hydrogen_bonds_accepted": 0, "angle_from_the_leaving_atom": 120}, {"atoms": "Si2–F3", "group": "F", "length_ang": 1.613, "bond_order": 0.63, "charge": -0.57, "hydrogen_bonds_accepted": 0, "angle_from_the_leaving_atom": 120}, {"atoms": "Si2–F4", "group": "F", "length_ang": 1.63, "bond_order": 0.6, "charge": -0.59, "hydrogen_bonds_accepted": 0, "angle_from_the_leaving_atom": 106}]}, {"point": "held point 1", "what": "No lower saddle was found for this part, in which Si2–O9 forms. In its place this is the structure relaxed with Si2–O9 held apart, from which DFT falls to the bonded side when it's let go.", "force_left_on_that_bond_eV_per_ang": 0.09, "free_energy_at_25_C_kJ_per_mol": {"ωB97M-V": 37.2, "PBE0-D3(BJ)": 43.3, "r²SCAN-D4": 36.0, "LC-ωPBE-D3(BJ)": 44.4, "ωB97M-V in C-PCM": 36.3}, "energy_without_thermal_terms_by_ωB97M-V_kJ_per_mol": -37.5, "centre": "Si2", "centre's_charge": 1.71, "centre's_neighbours": [{"atoms": "Si2–Si5", "group": "Si(Ge)(Si)(Si), which leaves", "length_ang": 2.316, "bond_order": 0.93, "charge": -0.21}, {"atoms": "Si2–F1", "group": "F", "length_ang": 1.61, "bond_order": 0.64, "charge": -0.57, "hydrogen_bonds_accepted": 0, "angle_from_the_leaving_atom": 115}, {"atoms": "Si2–F3", "group": "F", "length_ang": 1.605, "bond_order": 0.65, "charge": -0.57, "hydrogen_bonds_accepted": 0, "angle_from_the_leaving_atom": 116}, {"atoms": "Si2–F4", "group": "F", "length_ang": 1.61, "bond_order": 0.64, "charge": -0.58, "hydrogen_bonds_accepted": 0, "angle_from_the_leaving_atom": 113}, {"atoms": "Si2–O9", "group": "O(O)", "length_ang": 3.367, "bond_order": 0, "charge": -0.56, "hydrogen_bonds_accepted": 2, "angle_from_the_leaving_atom": 63}]}, {"point": "intermediate 1", "what": "an adduct", "molecules": "GeSi₄H₁₀O₂F₃⁻ + 3 H₂O", "free_energy_at_25_C_kJ_per_mol": {"ωB97M-V": -44.5, "PBE0-D3(BJ)": -38.6, "r²SCAN-D4": -47.8, "LC-ωPBE-D3(BJ)": -36.6, "ωB97M-V in C-PCM": -50.5}, "energy_without_thermal_terms_by_ωB97M-V_kJ_per_mol": -126.4, "centre": "Si2", "centre's_charge": 1.7, "centre's_neighbours": [{"atoms": "Si2–Si5", "group": "Si(Ge)(Si)(Si), which leaves", "length_ang": 2.366, "bond_order": 0.82, "charge": -0.23}, {"atoms": "Si2–F1", "group": "F", "length_ang": 1.644, "bond_order": 0.59, "charge": -0.6, "hydrogen_bonds_accepted": 0, "angle_from_the_leaving_atom": 124}, {"atoms": "Si2–F3", "group": "F", "length_ang": 1.647, "bond_order": 0.59, "charge": -0.6, "hydrogen_bonds_accepted": 0, "angle_from_the_leaving_atom": 127}, {"atoms": "Si2–F4", "group": "F", "length_ang": 1.709, "bond_order": 0.5, "charge": -0.64, "hydrogen_bonds_accepted": 0, "angle_from_the_leaving_atom": 89}, {"atoms": "Si2–O9", "group": "O(O)", "length_ang": 1.767, "bond_order": 0.55, "charge": -0.56, "hydrogen_bonds_accepted": 1, "angle_from_the_leaving_atom": 85}]}, {"point": "saddle 1", "what": "Between the two ends of its descents, Si5–O10 forms, Si2–Si5 breaks, O9–O10 breaks and H23 moves from O12 to O9.", "unstable_mode_per_cm": "430i", "that_mode_mostly_changes": ["O9–O10", "Si5–O10"], "free_energy_at_25_C_kJ_per_mol": {"ωB97M-V": -7.1, "PBE0-D3(BJ)": -17.2, "r²SCAN-D4": -53.3, "LC-ωPBE-D3(BJ)": 20.9, "ωB97M-V in C-PCM": -12.8}, "energy_without_thermal_terms_by_ωB97M-V_kJ_per_mol": -82.7, "centre": "Si2", "centre's_charge": 1.83, "centre's_neighbours": [{"atoms": "Si2–Si5", "group": "Si(Ge)(Si)(Si), which leaves", "length_ang": 2.488, "bond_order": 0.56, "charge": -0.18}, {"atoms": "Si2–F1", "group": "F", "length_ang": 1.639, "bond_order": 0.58, "charge": -0.6, "hydrogen_bonds_accepted": 0, "angle_from_the_leaving_atom": 93}, {"atoms": "Si2–F3", "group": "F", "length_ang": 1.641, "bond_order": 0.57, "charge": -0.6, "hydrogen_bonds_accepted": 0, "angle_from_the_leaving_atom": 92}, {"atoms": "Si2–F4", "group": "F", "length_ang": 1.648, "bond_order": 0.58, "charge": -0.61, "hydrogen_bonds_accepted": 0, "angle_from_the_leaving_atom": 169}, {"atoms": "Si2–O10", "group": "O(O)", "length_ang": 1.665, "bond_order": 0.73, "charge": -0.61, "hydrogen_bonds_accepted": 0, "angle_from_the_leaving_atom": 71}], "other_changing_bonds": [{"atoms": "Si5–O10", "length_ang": 2.499, "bond_order": 0.18}, {"atoms": "O9–O10", "length_ang": 1.672, "bond_order": 0.74}]}, {"point": "the products' complex", "molecules": "GeSi₄H₁₀O₂F₃⁻ + 3 H₂O", "free_energy_at_25_C_kJ_per_mol": {"ωB97M-V": -563.5, "PBE0-D3(BJ)": -532.7, "r²SCAN-D4": -549.8, "LC-ωPBE-D3(BJ)": -551.8, "ωB97M-V in C-PCM": -567.2}, "energy_without_thermal_terms_by_ωB97M-V_kJ_per_mol": -652.2, "centre": "Si2", "centre's_charge": 1.99, "centre's_neighbours": [{"atoms": "Si2–Si5", "group": "Si(Ge)(O)(Si)(Si), which leaves", "length_ang": 3.078, "bond_order": 0, "charge": 0.55}, {"atoms": "Si2–F1", "group": "F", "length_ang": 1.64, "bond_order": 0.59, "charge": -0.6, "hydrogen_bonds_accepted": 0}, {"atoms": "Si2–F3", "group": "F", "length_ang": 1.715, "bond_order": 0.48, "charge": -0.62, "hydrogen_bonds_accepted": 1}, {"atoms": "Si2–F4", "group": "F", "length_ang": 1.717, "bond_order": 0.49, "charge": -0.64, "hydrogen_bonds_accepted": 0}, {"atoms": "Si2–O9", "group": "O(Si)", "length_ang": 1.654, "bond_order": 0.69, "charge": -1.0, "hydrogen_bonds_accepted": 0}, {"atoms": "Si2–O12", "group": "OH", "length_ang": 1.672, "bond_order": 0.69, "charge": -0.89, "hydrogen_bonds_accepted": 1}]}], "barrier": {"at_25_C_kJ_per_mol": {"ωB97M-V": 37.4, "PBE0-D3(BJ)": 43.3, "r²SCAN-D4": 36.0, "LC-ωPBE-D3(BJ)": 57.5, "ωB97M-V in C-PCM": 37.7}, "range_over_the_methods_kJ_per_mol": 21.5, "that_range_as_percent_of_ωB97M-V's_barrier": 58, "by_ωB97M-V_it_runs": "from intermediate 1 to saddle 1", "its_parts_by_ωB97M-V_kJ_per_mol": {"energy_in_a_vacuum": 17.3, "the_continuum": 26.4, "zero_point_energy": -6.1, "thermal_enthalpy": 0.1, "minus_T_times_entropy": -0.3}, "the_same_rise_by_the_structures'_B3LYP-D4_kJ_per_mol": 22.5}, "rates": [{"celsius": 25, "barrier_by_ωB97M-V_kJ_per_mol": 37.4, "log10_of_the_rate_per_second_with_1_mol_per_L_of_etchant": {"ωB97M-V": 6.2, "PBE0-D3(BJ)": 5.2, "r²SCAN-D4": 6.5, "LC-ωPBE-D3(BJ)": 2.7, "ωB97M-V in C-PCM": 6.2}}, {"celsius": 80, "barrier_by_ωB97M-V_kJ_per_mol": 49.1, "log10_of_the_rate_per_second_with_1_mol_per_L_of_etchant": {"ωB97M-V": 5.6, "PBE0-D3(BJ)": 4.7, "r²SCAN-D4": 5.8, "LC-ωPBE-D3(BJ)": 4.4, "ωB97M-V in C-PCM": 5.7}}], "another_path": {"mechanism": "oxidation in several steps", "points": ["the reactants' complex", {"point": "held point 2", "what": "No lower saddle was found for this part, in which Si2–O13 forms. In its place this is the structure relaxed with Si2–O13 held apart, from which DFT falls to the bonded side when it's let go.", "force_left_on_that_bond_eV_per_ang": 0.06, "free_energy_at_25_C_kJ_per_mol": {"ωB97M-V": 46.8, "PBE0-D3(BJ)": 49.7, "r²SCAN-D4": 44.5, "LC-ωPBE-D3(BJ)": 53.3, "ωB97M-V in C-PCM": 54.8}, "energy_without_thermal_terms_by_ωB97M-V_kJ_per_mol": -27.0, "centre": "Si2", "centre's_charge": 1.7, "centre's_neighbours": [{"atoms": "Si2–Si5", "group": "Si(Ge)(Si)(Si), which leaves", "length_ang": 2.314, "bond_order": 0.93, "charge": -0.24}, {"atoms": "Si2–F1", "group": "F", "length_ang": 1.608, "bond_order": 0.64, "charge": -0.56, "hydrogen_bonds_accepted": 1, "angle_from_the_leaving_atom": 116}, {"atoms": "Si2–F3", "group": "F", "length_ang": 1.611, "bond_order": 0.64, "charge": -0.58, "hydrogen_bonds_accepted": 0, "angle_from_the_leaving_atom": 110}, {"atoms": "Si2–F4", "group": "F", "length_ang": 1.603, "bond_order": 0.65, "charge": -0.57, "hydrogen_bonds_accepted": 0, "angle_from_the_leaving_atom": 117}, {"atoms": "Si2–O13", "group": "OH₂", "length_ang": 3.368, "bond_order": 0.03, "charge": -0.85, "hydrogen_bonds_accepted": 0, "angle_from_the_leaving_atom": 84}]}, {"point": "intermediate 2", "what": "an adduct", "molecules": "GeSi₄H₁₁OF₃ + HO₂⁻ + 2 H₂O", "free_energy_at_25_C_kJ_per_mol": {"ωB97M-V": 26.2, "PBE0-D3(BJ)": 24.0, "r²SCAN-D4": 15.8, "LC-ωPBE-D3(BJ)": 27.0, "ωB97M-V in C-PCM": 27.4}, "energy_without_thermal_terms_by_ωB97M-V_kJ_per_mol": -56.3, "centre": "Si2", "centre's_charge": 1.68, "centre's_neighbours": [{"atoms": "Si2–Si5", "group": "Si(Ge)(Si)(Si), which leaves", "length_ang": 2.343, "bond_order": 0.88, "charge": -0.23}, {"atoms": "Si2–F1", "group": "F", "length_ang": 1.693, "bond_order": 0.52, "charge": -0.63, "hydrogen_bonds_accepted": 0, "angle_from_the_leaving_atom": 92}, {"atoms": "Si2–F3", "group": "F", "length_ang": 1.65, "bond_order": 0.58, "charge": -0.58, "hydrogen_bonds_accepted": 1, "angle_from_the_leaving_atom": 122}, {"atoms": "Si2–F4", "group": "F", "length_ang": 1.636, "bond_order": 0.6, "charge": -0.59, "hydrogen_bonds_accepted": 0, "angle_from_the_leaving_atom": 125}, {"atoms": "Si2–O13", "group": "OH₂", "length_ang": 1.874, "bond_order": 0.44, "charge": -0.74, "hydrogen_bonds_accepted": 0, "angle_from_the_leaving_atom": 91}], "imaginary_modes_counted_as_real_per_cm": ["12i"]}, {"point": "saddle 2", "what": "Between the two ends of its descents, H25 moves from O11 to O9 and H28 moves from O13 to O11.", "unstable_mode_per_cm": "752i", "that_mode_mostly_changes": ["O11–H28", "O13–H28", "O9–H25", "O11–H25"], "free_energy_at_25_C_kJ_per_mol": {"ωB97M-V": 24.3, "PBE0-D3(BJ)": 19.8, "r²SCAN-D4": 8.6, "LC-ωPBE-D3(BJ)": 23.0, "ωB97M-V in C-PCM": 22.9}, "energy_without_thermal_terms_by_ωB97M-V_kJ_per_mol": -49.3, "note": "By ωB97M-V, with the thermal terms, it lies under a neighbouring minimum, and so is no barrier from that side.", "centre": "Si2", "centre's_charge": 1.68, "centre's_neighbours": [{"atoms": "Si2–Si5", "group": "Si(Ge)(Si)(Si), which leaves", "length_ang": 2.346, "bond_order": 0.87, "charge": -0.23}, {"atoms": "Si2–F1", "group": "F", "length_ang": 1.656, "bond_order": 0.58, "charge": -0.58, "hydrogen_bonds_accepted": 1, "angle_from_the_leaving_atom": 124}, {"atoms": "Si2–F3", "group": "F", "length_ang": 1.702, "bond_order": 0.51, "charge": -0.64, "hydrogen_bonds_accepted": 0, "angle_from_the_leaving_atom": 92}, {"atoms": "Si2–F4", "group": "F", "length_ang": 1.642, "bond_order": 0.6, "charge": -0.6, "hydrogen_bonds_accepted": 0, "angle_from_the_leaving_atom": 123}, {"atoms": "Si2–O13", "group": "OH₂", "length_ang": 1.828, "bond_order": 0.48, "charge": -0.78, "hydrogen_bonds_accepted": 0, "angle_from_the_leaving_atom": 91}], "other_changing_bonds": [{"atoms": "O9–H25", "length_ang": 1.317, "bond_order": 0.34}, {"atoms": "O11–H25", "length_ang": 1.127, "bond_order": 0.52}, {"atoms": "O11–H28", "length_ang": 1.304, "bond_order": 0.34}, {"atoms": "O13–H28", "length_ang": 1.137, "bond_order": 0.5}]}, {"point": "intermediate 3", "what": "an adduct", "molecules": "GeSi₄H₁₀OF₃⁻ + H₂O₂ + 2 H₂O", "free_energy_at_25_C_kJ_per_mol": {"ωB97M-V": -54.1, "PBE0-D3(BJ)": -48.7, "r²SCAN-D4": -52.1, "LC-ωPBE-D3(BJ)": -50.6, "ωB97M-V in C-PCM": -58.5}, "energy_without_thermal_terms_by_ωB97M-V_kJ_per_mol": -144.5, "centre": "Si2", "centre's_charge": 1.69, "centre's_neighbours": [{"atoms": "Si2–Si5", "group": "Si(Ge)(Si)(Si), which leaves", "length_ang": 2.349, "bond_order": 0.84, "charge": -0.24}, {"atoms": "Si2–F1", "group": "F", "length_ang": 1.713, "bond_order": 0.49, "charge": -0.65, "hydrogen_bonds_accepted": 0, "angle_from_the_leaving_atom": 92}, {"atoms": "Si2–F3", "group": "F", "length_ang": 1.649, "bond_order": 0.59, "charge": -0.6, "hydrogen_bonds_accepted": 0, "angle_from_the_leaving_atom": 120}, {"atoms": "Si2–F4", "group": "F", "length_ang": 1.77, "bond_order": 0.44, "charge": -0.63, "hydrogen_bonds_accepted": 1, "angle_from_the_leaving_atom": 89}, {"atoms": "Si2–O13", "group": "OH", "length_ang": 1.672, "bond_order": 0.71, "charge": -0.89, "hydrogen_bonds_accepted": 1, "angle_from_the_leaving_atom": 124}]}, {"point": "saddle 3", "what": "Between the two ends of its descents, Si2–O10 forms, Si5–O10 forms, Si2–Si5 breaks, O9–O10 breaks and H24 moves from O10 to O11.", "unstable_mode_per_cm": "504i", "that_mode_mostly_changes": ["O9–O10", "Si5–O10"], "free_energy_at_25_C_kJ_per_mol": {"ωB97M-V": 31.0, "PBE0-D3(BJ)": 23.5, "r²SCAN-D4": -23.2, "LC-ωPBE-D3(BJ)": 60.0, "ωB97M-V in C-PCM": 28.2}, "energy_without_thermal_terms_by_ωB97M-V_kJ_per_mol": -53.0, "centre": "Si2", "centre's_charge": 1.77, "centre's_neighbours": [{"atoms": "Si2–Si5", "group": "Si(Ge)(Si)(Si), which leaves", "length_ang": 2.557, "bond_order": 0.52, "charge": -0.21}, {"atoms": "Si2–F1", "group": "F", "length_ang": 1.719, "bond_order": 0.47, "charge": -0.62, "hydrogen_bonds_accepted": 1, "angle_from_the_leaving_atom": 90}, {"atoms": "Si2–F3", "group": "F", "length_ang": 1.682, "bond_order": 0.53, "charge": -0.61, "hydrogen_bonds_accepted": 1, "angle_from_the_leaving_atom": 165}, {"atoms": "Si2–F4", "group": "F", "length_ang": 1.703, "bond_order": 0.5, "charge": -0.65, "hydrogen_bonds_accepted": 0, "angle_from_the_leaving_atom": 88}, {"atoms": "Si2–O10", "group": "OH(O)", "length_ang": 1.857, "bond_order": 0.44, "charge": -0.43, "hydrogen_bonds_accepted": 0, "angle_from_the_leaving_atom": 73}, {"atoms": "Si2–O13", "group": "OH", "length_ang": 1.699, "bond_order": 0.64, "charge": -0.93, "hydrogen_bonds_accepted": 0, "angle_from_the_leaving_atom": 94}], "other_changing_bonds": [{"atoms": "Si5–O10", "length_ang": 2.687, "bond_order": 0.15}, {"atoms": "O9–O10", "length_ang": 1.688, "bond_order": 0.75}, {"atoms": "O10–H24", "length_ang": 1.039, "bond_order": 0.62}, {"atoms": "O11–H24", "length_ang": 1.519, "bond_order": 0.2}]}, "the products' complex"], "barrier_at_25_C_kJ_per_mol": {"ωB97M-V": 85.1, "PBE0-D3(BJ)": 72.2, "r²SCAN-D4": 44.5, "LC-ωPBE-D3(BJ)": 110.6, "ωB97M-V in C-PCM": 86.7}}, "net_reaction": {"about": "That bond's reaction with the neutral reagent, between separate molecules in the continuum with no explicit water, each at 1 mol/L but for water, which is pure. The path's own products may differ from these, as by taking up water. Against eight measured equilibria, ωB97M-V's net reactions are 28 kJ/mol (109%) too favourable for the four in which HF replaces a borate's OH, and 6 (47%) off on average for the rest.", "smiles": "F[Si](F)(F)[Si]([SiH3])([SiH3])[GeH3] + OO >> F[Si](F)(F)O[Si]([SiH3])([SiH3])[GeH3] + O", "free_energy_at_25_C_kJ_per_mol": {"ωB97M-V": -497.8, "PBE0-D3(BJ)": -475.1, "r²SCAN-D4": -489.8, "LC-ωPBE-D3(BJ)": -488.2, "CCSD(T)": -511.3, "ωB97M-V in C-PCM": -501.1}, "energy_without_thermal_terms_by_ωB97M-V_kJ_per_mol": -512.6}, "other_saddles_or_held_points": {"about": "These are the structures' own B3LYP-D4 energies, with no thermal terms, above the reactants' complex. None is on the paths above.", "list": [{"between": ["intermediate 1", "an adduct"], "is_a_saddle": true, "energy_kJ_per_mol": -56.6, "changing_bonds_ang": ["Si–O 2.85"]}, {"between": ["the products' complex", "an adduct"], "is_a_saddle": true, "energy_kJ_per_mol": -48.6, "changing_bonds_ang": ["Si–Si 2.47", "Si–O 2.49", "O–O 1.68"]}, {"between": ["intermediate 3", "intermediate 1"], "is_a_saddle": true, "energy_kJ_per_mol": -13.1, "changing_bonds_ang": ["Si–O 1.95", "O–H 1.34", "O–H 1.41", "O–H 1.08", "O–H 1.12"]}, {"between": ["intermediate 1", "an adduct"], "is_a_saddle": true, "energy_kJ_per_mol": 4.1, "changing_bonds_ang": ["O–H 1.35", "O–H 1.49", "O–H 1.11", "O–H 1.50", "O–H 1.04", "O–H 1.16", "O–H 1.04", "O–H 1.26"]}, {"between": ["the reactants' complex", "an adduct"], "is_a_saddle": false, "energy_kJ_per_mol": 12.7, "changing_bonds_ang": ["Si–O 3.77"]}]}, "starts_in_the_search": 7528, "series": ["SiF₃ bound to a larger piece of Si or SiGe, in which what changes is the group that leaves", "SiF₃–Si(SiH₃)₂GeH₃ with each etchant"], "structures_ang": {"the separate cluster": ["F 0.516 -2.993 -0.996", "Si -0.674 -1.929 -0.809", "F -1.766 -2.699 0.082", "F -1.349 -1.820 -2.262", "Si 0.023 0.099 0.058", "Si -1.911 1.394 0.370", "Si 1.114 -0.390 2.079", "Ge 1.504 1.040 -1.581", "H -2.817 0.732 1.342", "H -2.616 1.566 -0.925", "H -1.513 2.725 0.894", "H 2.272 -1.282 1.822", "H 1.592 0.880 2.681", "H 0.175 -1.057 3.017", "H 0.736 1.273 -2.895", "H 2.679 0.077 -1.828", "H 2.037 2.382 -1.048"], "the reactants' complex": ["F -0.786 2.294 -0.004", "Si 0.228 1.573 -1.018", "F 1.732 1.995 -0.618", "F 0.030 2.515 -2.333", "Si -0.201 -0.596 -1.730", "Si -1.069 -0.426 -3.901", "Si -1.716 -1.605 -0.251", "Ge 1.902 -1.748 -1.747", "O 0.471 0.816 2.407", "O 0.542 0.184 1.095", "O -2.103 1.283 2.879", "O 2.130 2.872 2.269", "O 0.391 -1.268 4.032", "H -1.383 -1.783 -4.419", "H -2.316 0.383 -3.903", "H -0.081 0.216 -4.807", "H -2.536 -0.577 0.439", "H -2.633 -2.483 -1.027", "H -1.012 -2.437 0.754", "H 2.866 -1.084 -2.750", "H 1.677 -3.216 -2.158", "H 2.528 -1.706 -0.340", "H 1.407 -0.261 1.108", "H -2.602 0.855 2.168", "H -1.141 1.101 2.657", "H 1.497 2.092 2.325", "H 2.312 2.955 1.322", "H 0.415 -0.470 3.420", "H -0.551 -1.471 4.131"], "held point 1": ["F -0.989 -0.348 2.587", "Si 0.375 -0.802 1.862", "F -0.013 -2.159 1.098", "F 1.300 -1.300 3.082", "Si 1.388 0.831 0.570", "Si 1.820 -0.061 -1.550", "Si 3.393 1.304 1.700", "Ge -0.019 2.770 0.557", "O -1.063 -0.083 -1.096", "O -1.553 0.877 -2.084", "O -3.182 -0.304 0.414", "O -3.216 -3.034 -0.247", "O -1.316 -2.399 -2.204", "H 1.146 0.718 -2.619", "H 3.285 0.069 -1.805", "H 1.491 -1.502 -1.642", "H 4.271 0.105 1.750", "H 4.117 2.388 0.984", "H 3.126 1.755 3.092", "H 0.501 3.783 1.598", "H 0.045 3.424 -0.836", "H -1.475 2.411 0.891", "H -0.729 1.219 -2.474", "H -2.906 -0.116 1.322", "H -2.343 -0.180 -0.146", "H -2.537 -2.950 -0.954", "H -3.289 -2.111 0.088", "H -1.177 -1.474 -1.788", "H -0.451 -2.830 -2.148"], "intermediate 1": ["F 0.007 -0.116 -3.367", "Si -0.947 0.065 -2.040", "F -2.248 -0.936 -2.176", "F -1.823 1.314 -2.807", "Si -0.447 1.541 -0.260", "Si 1.493 0.990 0.928", "Si -0.204 3.698 -1.140", "Ge -2.279 1.649 1.279", "O -0.037 -1.121 -1.096", "O 0.119 -2.442 -1.718", "O 2.445 -3.069 -0.493", "O -1.045 -2.168 1.218", "O 1.380 -3.140 2.031", "H 1.283 -0.172 1.829", "H 2.609 0.661 0.001", "H 1.937 2.135 1.772", "H 0.374 4.626 -0.129", "H 0.703 3.701 -2.321", "H -1.514 4.258 -1.569", "H -2.369 0.377 2.153", "H -2.130 2.854 2.235", "H -3.621 1.802 0.531", "H 1.000 -2.702 -1.333", "H 2.135 -3.086 0.449", "H 3.043 -2.308 -0.546", "H -1.406 -1.454 1.765", "H -0.741 -1.720 0.391", "H 1.800 -2.469 2.591", "H 0.486 -2.768 1.820"], "saddle 1": ["F -0.915 3.095 -1.034", "Si -1.127 1.539 -1.501", "F -2.734 1.246 -1.663", "F -0.927 1.870 -3.103", "Si -1.115 0.691 0.839", "Si -2.740 1.959 1.966", "Si -1.728 -1.554 1.049", "Ge 0.946 1.021 2.010", "O 1.039 -0.014 -2.641", "O 0.056 0.378 -1.347", "O 2.378 -2.282 0.023", "O 0.700 -2.645 -2.136", "O 3.290 0.106 -1.015", "H -2.398 3.409 1.941", "H -4.084 1.806 1.343", "H -2.862 1.556 3.396", "H -2.841 -1.895 0.120", "H -0.583 -2.451 0.738", "H -2.187 -1.880 2.429", "H 1.895 1.948 1.215", "H 1.695 -0.312 2.236", "H 0.738 1.664 3.402", "H 0.801 -1.699 -2.427", "H 3.021 -0.732 -0.562", "H 1.807 -2.053 0.773", "H 1.753 -2.498 -0.713", "H 1.104 -3.173 -2.841", "H 3.132 0.802 -0.359", "H 1.885 0.100 -2.140"], "the products' complex": ["F -1.754 2.952 1.317", "Si -0.458 2.072 0.830", "F -0.214 1.603 2.462", "F -0.722 2.624 -0.774", "Si -0.853 -0.364 -1.009", "Si -2.485 0.557 -2.431", "Si -1.459 -2.553 -0.417", "Ge 1.255 -0.406 -2.152", "O -0.714 0.495 0.404", "O 0.018 -1.021 3.168", "O 2.206 -1.572 1.596", "O 1.072 2.747 0.841", "O 3.254 1.008 1.320", "H -3.573 1.182 -1.630", "H -1.930 1.578 -3.357", "H -3.091 -0.521 -3.262", "H -2.757 -2.580 0.311", "H -0.427 -3.179 0.453", "H -1.597 -3.379 -1.648", "H 2.269 -1.354 -1.475", "H 1.070 -0.886 -3.609", "H 1.880 1.006 -2.191", "H -0.790 -1.501 2.933", "H 1.376 -1.448 2.119", "H 1.914 -1.852 0.715", "H 1.306 3.179 0.006", "H 2.487 1.600 1.181", "H -0.151 -0.094 2.896", "H 2.868 0.107 1.404"], "held point 2": ["F 1.247 -0.528 1.675", "Si 1.878 0.471 0.584", "F 2.732 1.494 1.490", "F 3.004 -0.376 -0.181", "Si 0.375 1.633 -0.737", "Si -0.053 0.534 -2.764", "Si 1.471 3.671 -1.145", "Ge -1.558 2.056 0.624", "O -1.565 -2.672 2.172", "O -1.330 -1.407 2.878", "O -2.166 -1.905 -0.219", "O 0.780 -3.638 1.564", "O 0.513 -2.237 -0.882", "H 1.187 -0.096 -3.280", "H -0.498 1.574 -3.729", "H -1.126 -0.477 -2.626", "H 1.676 4.404 0.130", "H 0.627 4.493 -2.050", "H 2.790 3.439 -1.789", "H -2.639 0.983 0.404", "H -2.134 3.431 0.235", "H -1.149 2.076 2.108", "H -0.532 -1.055 2.447", "H -2.393 -0.965 -0.158", "H -1.974 -2.198 0.745", "H -0.137 -3.294 1.844", "H 0.678 -4.598 1.490", "H -0.448 -2.063 -0.754", "H 0.743 -2.752 -0.078"], "intermediate 2": ["F 2.126 1.314 1.531", "Si 1.363 0.082 0.655", "F 0.664 -0.491 2.035", "F 2.799 -0.637 0.344", "Si 0.296 1.623 -0.751", "Si -0.136 0.751 -2.881", "Si 1.631 3.541 -0.916", "Ge -1.764 2.270 0.290", "O -1.354 -3.446 1.752", "O -1.101 -2.610 2.930", "O -1.926 -1.736 -0.061", "O 0.966 -3.719 0.694", "O 0.596 -1.359 -0.265", "H 1.103 0.180 -3.474", "H -0.625 1.826 -3.785", "H -1.167 -0.318 -2.831", "H 1.649 4.286 0.370", "H 1.107 4.451 -1.970", "H 3.032 3.186 -1.271", "H -1.500 2.784 1.721", "H -2.757 1.092 0.376", "H -2.439 3.402 -0.515", "H -0.512 -1.909 2.589", "H -2.381 -0.977 0.335", "H -1.792 -2.429 0.695", "H 1.630 -3.773 1.398", "H 0.050 -3.687 1.170", "H -0.432 -1.412 -0.243", "H 0.874 -2.285 0.078"], "saddle 2": ["F 1.048 -0.555 1.907", "Si 1.399 -0.168 0.335", "F 2.693 0.798 0.874", "F 2.459 -1.220 -0.349", "Si 0.430 1.624 -0.828", "Si 0.299 1.061 -3.098", "Si 1.714 3.564 -0.590", "Ge -1.803 2.086 -0.086", "O -1.292 -3.208 2.333", "O -0.457 -2.552 3.336", "O -2.081 -1.368 0.942", "O 0.446 -3.824 0.456", "O 0.058 -1.283 -0.213", "H -0.626 -0.084 -3.306", "H 1.635 0.680 -3.633", "H -0.201 2.211 -3.899", "H 1.806 3.974 0.837", "H 1.106 4.693 -1.348", "H 3.095 3.363 -1.106", "H -1.951 1.850 1.432", "H -2.831 1.195 -0.813", "H -2.157 3.561 -0.378", "H 0.083 -1.927 2.813", "H -2.251 -0.587 1.490", "H -1.785 -2.208 1.631", "H 0.074 -4.498 -0.132", "H -0.233 -3.702 1.195", "H -0.953 -1.218 0.303", "H 0.278 -2.258 -0.105"], "intermediate 3": ["F 1.551 2.296 -0.730", "Si -0.026 1.653 -0.915", "F -0.265 2.628 -2.224", "F -1.657 1.017 -1.177", "Si 0.823 -0.519 -1.195", "Si 0.583 -1.152 -3.437", "Si 3.088 -0.612 -0.618", "Ge -0.329 -2.159 0.112", "O -3.520 0.533 0.681", "O -2.932 1.444 1.633", "O -1.525 -0.115 3.271", "O 0.844 1.153 2.707", "O -0.467 2.297 0.564", "H -0.853 -1.195 -3.824", "H 1.268 -0.189 -4.342", "H 1.162 -2.500 -3.689", "H 3.276 -0.140 0.782", "H 3.624 -2.000 -0.697", "H 3.921 0.242 -1.508", "H 0.063 -3.585 -0.342", "H 0.039 -2.043 1.608", "H -1.861 -2.033 -0.012", "H -2.454 0.827 2.266", "H -0.621 0.257 3.113", "H -1.487 -1.014 2.909", "H 0.476 1.621 1.920", "H 1.550 0.589 2.355", "H -2.890 0.604 -0.076", "H -1.380 2.095 0.866"], "saddle 3": ["F -0.347 0.014 -2.103", "Si 0.115 -1.427 -1.289", "F -0.775 -2.332 -2.393", "F 0.516 -2.839 -0.424", "Si 0.870 -0.056 0.732", "Si 2.918 -1.026 1.341", "Si 1.286 2.146 0.054", "Ge -0.295 0.080 2.823", "O -2.782 -2.078 -0.557", "O -1.354 -1.269 -0.163", "O -2.645 0.924 0.032", "O -2.008 2.143 -2.308", "O 1.627 -1.350 -2.059", "H 2.708 -2.354 1.979", "H 3.821 -1.223 0.175", "H 3.642 -0.173 2.327", "H 2.079 2.901 1.066", "H 2.049 2.184 -1.224", "H 0.017 2.894 -0.156", "H -0.825 -1.305 3.260", "H 0.627 0.592 3.957", "H -1.507 1.039 2.770", "H 2.220 -2.068 -1.796", "H -1.811 -0.337 -0.108", "H -2.367 1.446 0.801", "H -2.469 -2.420 -1.418", "H -1.333 1.437 -2.380", "H -1.500 2.959 -2.179", "H -2.477 1.496 -0.760"]}, "run_times": ["search by a learned potential (OrbMol-v2) plus a model of solvation (29 atoms): 852 s on 32 vCPUs (AMD EPYC).", "convergence of saddles, with the descents to their ends, by B3LYP-D4 in C-PCM water, in PySCF, 10 runs (29 atoms): 800 to 1,725 s each on 16 vCPUs (AMD EPYC, Intel Xeon).", "relaxation of the lowest candidates by B3LYP-D4 in C-PCM water, in PySCF, 5 runs (29 atoms): 452 to 819 s each on 16 vCPUs (AMD EPYC, Intel Xeon).", "vibrations by B3LYP-D4 in C-PCM water, in PySCF, 10 runs (29 atoms): 839 to 1,214 s each on 32 vCPUs (AMD EPYC, Intel Xeon).", "def2-TZVPD single points in PySCF, in four functionals in SMD water, and in ωB97M-V also in C-PCM and a vacuum, 14 runs (29 atoms): 800 to 1,303 s each on 8 vCPUs (AMD EPYC, Intel Xeon).", "search by a learned potential (OrbMol-v2) plus a model of solvation, 3 runs (12 to 18 atoms): 31 to 329 s each on 16 vCPUs (AMD EPYC).", "relaxation of the lowest candidates by B3LYP-D4 in C-PCM water, in PySCF, 2 runs (17 to 18 atoms): 64 to 783 s each on 8 vCPUs (AMD EPYC, Intel Xeon).", "vibrations by B3LYP-D4 in C-PCM water, in PySCF, 2 runs (17 to 18 atoms): 302 to 447 s each on 16 vCPUs (AMD EPYC).", "relaxation of the lowest candidates by B3LYP-D4 in C-PCM water, in PySCF, 3 runs (3 to 12 atoms): 17 to 139 s each on 4 vCPUs (AMD EPYC).", "vibrations by B3LYP-D4 in C-PCM water, in PySCF, 3 runs (3 to 12 atoms): 7 to 170 s each on 4 vCPUs (AMD EPYC).", "search by a learned potential (OrbMol-v2) plus a model of solvation, 2 runs (3 to 4 atoms): 10 to 60 s each on 4 vCPUs (AMD EPYC).", "def2-TZVPD single points in PySCF, in four functionals in SMD water, and in ωB97M-V also in C-PCM and a vacuum, 5 runs (3 to 18 atoms): 18 to 432 s each on 4 vCPUs (AMD EPYC, Intel Xeon)."]}